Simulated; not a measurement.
{"formula": "CsHgRhCl6", "space_group": "P312", "property": "Bader charges", "method": {"name": "r²SCAN+rVV10, with Bader's analysis of the density", "program": "our DFT code", "known_error": "In our tests on over 100 crystals, our DFT code's and VASP's mean charges of an element differed by 0.01 e in the median, and by about 0.3 e at most, in perchlorates, where our DFT code's match a calculation with all the electrons."}, "notes": ["A Bader charge is not an oxidation state: in a salt it's usually smaller, and in an alloy it also counts how the atoms share the space.", "Our own script averages the atoms' charges, and gives any maximum of the density on a bond between two like atoms of a non-metal or metalloid to those atoms.", "The values leave out spin–orbit coupling.", "The remaining notes are on the crystal's structure and ground state.", "In our tests on compounds of Rh, Ir, Pd, Pt or Au with oxygen or a halogen, the gap in r²SCAN+rVV10 was typically 30 to 50% narrower than HSE06's, which may itself be too wide."], "structure": {"cell": {"a": 6.564, "c": 7.612}, "sites": [["Cs", "1a", 0, 0, 0], ["Hg", "1d", "1/3", "2/3", 0.5], ["Rh", "1f", "2/3", "1/3", 0.5], ["Cl", "6l", 0.3813, 0.0392, 0.6795]], "relaxed_in": "r²SCAN+rVV10", "starting_structure": "a calculated one from the Alexandria database"}, "values": {"mean_charges_e": {"Cs": 0.9, "Hg": 0.93, "Rh": 1.05, "Cl": -0.48}, "mean_basin_volumes_Å3": {"Cs": 38.6, "Hg": 20.4, "Rh": 13.1, "Cl": 29.9}}, "ground_state": {"method": "r²SCAN+rVV10", "program": "our DFT code", "energy_above_hull_meV_per_atom": 52, "magnetic_order": "none"}, "notes_on_the_results": {"notes": ["The basins leave out 11% of the cell, where the density is under 0.001 electrons per bohr³."]}, "run_times": {"this_property": ["Our DFT code, r²SCAN+rVV10 single point with Bader charges (9 atoms, 150 k-points): 39 s on 4 vCPUs (Intel Xeon)."]}}